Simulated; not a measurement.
{"material": "amorphous SiO₂/largely crystalline HfO₂ with an oxide layer of 50% Sr and 50% Ti", "family": "dipole layers between amorphous silica and largely crystalline hafnia", "design": {"dopant": "Sr", "codopant": "Ti", "share": 50}, "added_cations_1e14_per_cm2": {"Sr": 3.63, "Ti": 3.63}, "method": "Learned potentials made this structure. NEP89 quenched the two films, and PET-MAD relaxed them, and then, with every mass set to 25 u, melted the middle of the stack at 5000 K, held it at 3200 K for 4.5 ps, cooled it to 1400 K in 9 ps and then to 100 K, and relaxed it. r²SCAN at 500 eV (PAW, Γ point, dipole correction) then relaxed it for up to 12 steps, towards 0.12 eV/Å. Atoms tagged 0 stayed where the potentials put them, and those tagged 2 moved as one body. The undoped stacks' and crystalline oxides' values were calculated beforehand in the DFT code, with the same PAW files. A threshold shift is the vacuum step of a blank, which is the same stack with a layer of HfO₂, less this stack's.", "check_against_measurements": "This method missed its check: for six elements, differences between mean shifts were 0.32 V off, where 0.25 was allowed and predicting no change gives 0.44. That supports a large change's direction, and not its size. The other quantities are unchecked. Measured with Sr alone, in other stacks: the most negative of five caps of unknown dose (Kirsch et al., Applied Physics Letters, 2008), whose shifts were 0.25 to 0.6 V in size (Sivasubramani et al., VLSI Symposium 2007). Measured with Ti alone, in other stacks: about +0.25 V for 1 nm of its oxide (Maeng et al., Applied Physics Letters 96, 082905, 2010).", "limits": "There is no silicon channel, gate metal or fixed charge, and the layer was put at the interface by hand. The potentials have no explicit long-range electrostatics. PET-MAD's energies favour large dipoles more than r²SCAN's do, so it probably exaggerates differences between layers. The slab's free faces can set its gap. The melt's height is fixed by an assumed volume for each oxide, which the added thickness mostly repeats.", "note": "This is one small glass. Its step scatters from glass to glass by 0.6 to 1.2 V, depending on the layer, so only the mean of many is a prediction. A state's shares are as the DFT code divides it among the atoms, and another division would give other shares.", "zero_of_the_shifts": "The blank only adds HfO₂ to HfO₂, which should shift nothing, yet its vacuum step lies 0.26 ± 0.05 V from that of the stack with no layer, for an unknown cause. So the zero of these shifts is unsure by about that much, and those from the blank were mostly more negative than the measured ones.", "threshold_shift_of_all_cells_V": {"mean": -0.597, "standard_error": 0.075, "cells": 128, "mean_from_the_stack_with_no_layer": -0.332}, "r2SCAN": {"vacuum_step_hafnia_less_silica_eV": -1.04, "slab_gap_eV": 3.014, "highest_filled_state_shares": {"Si": 0.01, "O": 0.95, "Hf": 0.04, "Sr": 0.0, "Ti": 0.0}, "lowest_empty_state_shares": {"Si": 0.0, "O": 0.18, "Hf": 0.03, "Sr": 0.0, "Ti": 0.79}, "threshold_shift_V": -0.5, "largest_force_left_eV_per_angstrom": 0.104, "dopants": {"Sr": {"effective_coordination_number": 5.92, "oxygen_bond_angstrom": 2.581, "share_of_its_oxygens_on_Si": 0.4, "share_of_its_oxygens_on_Hf": 0.64}, "Ti": {"effective_coordination_number": 4.6, "oxygen_bond_angstrom": 1.88, "share_of_its_oxygens_on_Si": 0.31, "share_of_its_oxygens_on_Hf": 0.69}}, "Si_O_Si_bridges": 43, "oxygens_on_one_Si": 10, "O_O_bonds": 0}, "structure_from_the_learned_potentials": {"cell_angstrom": [10.5, 10.5, 29.0], "elements": "Si O Si O O O O Si Si Si O Si Si O O O O O Si O O O Si Si O O Si O O Si Si O Si O O O O O Si O O Si O O O O O Si Si O O O O Si Si O O O O O O Si Si O O O O Si O Si O O O Hf Hf O Hf Hf O Hf Hf O O O O O O O O O Hf Hf Hf O O O O O O O Hf Hf Hf Hf O O O O Hf O O O Hf O O Hf O O O O O Hf O O O O O Hf O O O O Hf O Hf Hf Hf Hf O O O O O Hf O O O Sr O O O Sr O Ti O O O Sr O Ti Ti Sr Ti O", "tags": "11111001000011011001110101010110000100111000010100101100000111001011101122211121121121111122211112121112121211111212221211212212111211111211122111111111111111111111", "positions_angstrom": [[6.344, 6.488, 9.622], [7.737, 9.702, 12.262], [1.467, 4.179, 10.531], [2.91, 4.035, 13.279], [7.063, 0.726, 9.379], [4.228, 0.771, 5.967], [3.615, 0.023, 8.322], [9.978, 6.152, 10.037], [8.544, 1.323, 6.083], [1.654, 8.799, 6.588], [7.317, 7.693, 6.065], [6.32, 3.353, 6.12], [7.768, 4.363, 10.886], [6.959, 3.25, 10.075], [10.498, 6.438, 8.509], [6.99, 5.816, 10.947], [9.129, 4.706, 10.088], [3.289, 8.769, 6.418], [4.272, 9.977, 6.937], [5.866, 7.988, 9.98], [9.463, 1.302, 12.184], [3.873, 6.692, 19.708], [1.027, 1.058, 5.799], [6.254, 2.121, 9.149], [3.034, 5.487, 7.984], [4.762, 1.85, 9.734], [7.544, 6.204, 6.707], [9.274, 7.335, 10.76], [8.376, 9.32, 7.948], [3.752, 0.921, 10.593], [3.997, 2.878, 13.078], [3.107, 3.1, 7.094], [0.102, 6.146, 6.929], [7.594, 2.522, 5.535], [7.888, 10.376, 5.668], [3.744, 1.651, 12.048], [9.104, 5.886, 6.4], [1.35, 9.315, 8.129], [0.193, 2.206, 12.692], [9.452, 10.342, 10.134], [0.81, 5.634, 10.893], [2.081, 4.222, 7.629], [1.308, 1.248, 7.404], [0.946, 4.78, 6.621], [2.177, 1.953, 5.021], [0.924, 3.03, 11.494], [8.712, 1.345, 7.728], [4.514, 8.274, 10.866], [7.343, 9.203, 6.668], [6.665, 4.953, 6.127], [5.481, 3.475, 12.884], [1.139, 9.95, 5.54], [4.245, 9.886, 10.89], [3.564, 5.787, 9.499], [8.544, 0.18, 8.852], [5.803, 9.532, 7.059], [6.145, 2.661, 7.598], [0.892, 7.412, 6.279], [7.179, 6.339, 8.286], [7.211, 2.395, 14.494], [1.311, 3.72, 8.981], [6.857, 3.798, 13.711], [2.012, 0.276, 8.516], [4.918, 3.121, 5.283], [3.044, 4.673, 10.597], [10.025, 1.533, 5.439], [2.184, 0.868, 10.025], [9.164, 10.24, 11.788], [5.114, 5.505, 9.343], [3.613, 2.255, 5.793], [3.356, 7.304, 10.134], [3.865, 2.24, 14.6], [2.092, 9.74, 22.131], [9.098, 8.069, 23.261], [0.359, 5.632, 21.652], [9.666, 7.548, 17.374], [9.071, 2.732, 21.042], [3.492, 4.869, 18.509], [9.107, 4.642, 22.158], [8.197, 8.618, 16.313], [5.75, 7.31, 19.101], [7.348, 6.824, 23.389], [3.871, 3.261, 17.286], [7.376, 1.079, 20.74], [5.596, 1.676, 22.835], [9.468, 2.658, 19.034], [6.914, 7.517, 17.384], [3.189, 9.972, 14.391], [4.038, 5.681, 15.115], [4.53, 8.212, 16.094], [3.839, 0.341, 22.668], [7.34, 0.34, 22.679], [5.595, 8.077, 23.254], [4.01, 3.851, 20.324], [2.716, 9.906, 18.742], [9.035, 10.174, 15.082], [1.911, 2.479, 18.977], [3.85, 9.263, 23.971], [9.381, 2.192, 16.355], [9.098, 1.672, 22.851], [6.86, 0.2, 18.88], [0.658, 6.552, 16.307], [0.322, 4.155, 18.681], [3.858, 5.635, 21.651], [3.744, 1.34, 20.811], [2.097, 1.676, 22.833], [8.486, 9.496, 18.697], [2.087, 7.17, 21.454], [2.853, 9.098, 16.402], [5.583, 9.298, 19.133], [7.158, 0.235, 16.794], [1.103, 5.118, 14.86], [2.086, 2.738, 21.117], [5.609, 4.649, 22.148], [3.393, 0.608, 16.659], [0.337, 0.338, 22.678], [5.589, 7.169, 21.448], [3.848, 6.822, 23.392], [5.539, 1.788, 18.999], [0.344, 9.258, 23.979], [7.395, 6.475, 19.769], [3.602, 1.471, 18.42], [7.338, 9.262, 23.979], [1.872, 5.197, 19.655], [2.108, 4.646, 22.15], [0.349, 6.818, 23.398], [7.312, 3.697, 20.631], [7.363, 5.633, 21.651], [0.327, 3.691, 20.835], [1.276, 1.261, 13.443], [10.013, 5.767, 19.566], [5.597, 9.742, 22.119], [2.955, 4.064, 15.483], [0.35, 8.627, 19.776], [5.696, 6.57, 15.837], [9.175, 7.612, 19.369], [5.626, 2.693, 21.008], [2.094, 8.072, 23.259], [1.998, 5.029, 17.161], [1.955, 7.61, 17.604], [0.403, 1.207, 20.884], [9.101, 7.166, 21.453], [9.092, 9.736, 22.133], [2.201, 8.151, 19.54], [10.311, 9.361, 12.678], [1.45, 2.624, 15.836], [9.64, 7.702, 14.939], [5.512, 9.734, 13.649], [1.62, 7.911, 14.997], [4.655, 7.814, 12.389], [6.776, 5.117, 14.646], [8.1, 7.277, 12.787], [6.917, 8.015, 14.875], [8.161, 1.252, 15.579], [5.118, 5.838, 17.722], [9.982, 4.812, 16.862], [7.923, 4.073, 12.473], [0.169, 0.492, 18.542], [10.021, 3.204, 13.78], [10.475, 3.594, 15.476], [0.165, 9.185, 14.473], [2.656, 6.428, 13.049], [2.371, 0.956, 14.897], [1.044, 10.263, 15.845]]}, "structure_after_r2SCAN": {"cell_angstrom": [10.5, 10.5, 29.0], "elements": "Si O Si O O O O Si Si Si O Si Si O O O O O Si O O O Si Si O O Si O O Si Si O Si O O O O O Si O O Si O O O O O Si Si O O O O Si Si O O O O O O Si Si O O O O Si O Si O O O Hf Hf O Hf Hf O Hf Hf O O O O O O O O O Hf Hf Hf O O O O O O O Hf Hf Hf Hf O O O O Hf O O O Hf O O Hf O O O O O Hf O O O O O Hf O O O O Hf O Hf Hf Hf Hf O O O O O Hf O O O Sr O O O Sr O Ti O O O Sr O Ti Ti Sr Ti O", "tags": "11111001000011011001110101010110000100111000010100101100000111001011101122211121121121111122211112121112121211111212221211212212111211111211122111111111111111111111", "positions_angstrom": [[6.336, 6.542, 9.604], [7.801, 9.722, 12.201], [1.474, 4.2, 10.512], [2.925, 4.166, 13.188], [7.077, 0.746, 9.398], [4.228, 0.771, 5.967], [3.615, 0.023, 8.322], [9.99, 6.18, 10.029], [8.544, 1.323, 6.083], [1.654, 8.799, 6.588], [7.317, 7.693, 6.065], [6.32, 3.353, 6.12], [7.766, 4.428, 10.826], [6.959, 3.301, 10.035], [10.498, 6.438, 8.509], [7.004, 5.889, 10.922], [9.128, 4.751, 10.033], [3.289, 8.769, 6.418], [4.272, 9.977, 6.937], [5.85, 8.052, 9.907], [9.444, 1.362, 12.158], [4.024, 6.919, 19.559], [1.027, 1.058, 5.799], [6.265, 2.14, 9.146], [3.034, 5.487, 7.984], [4.766, 1.875, 9.702], [7.544, 6.204, 6.707], [9.326, 7.385, 10.747], [8.376, 9.32, 7.948], [3.749, 0.971, 10.572], [4.024, 3.016, 12.983], [3.107, 3.1, 7.094], [0.102, 6.146, 6.929], [7.594, 2.522, 5.535], [7.888, 10.376, 5.668], [3.747, 1.757, 12.001], [9.104, 5.886, 6.4], [1.35, 9.315, 8.129], [0.182, 2.262, 12.656], [9.508, 10.393, 10.095], [0.812, 5.646, 10.887], [2.081, 4.222, 7.629], [1.308, 1.248, 7.404], [0.946, 4.78, 6.621], [2.177, 1.953, 5.021], [0.937, 3.038, 11.452], [8.712, 1.345, 7.728], [4.522, 8.329, 10.828], [7.343, 9.203, 6.668], [6.665, 4.953, 6.127], [5.495, 3.638, 12.776], [1.139, 9.95, 5.54], [4.247, 9.942, 10.891], [3.562, 5.82, 9.488], [8.544, 0.18, 8.852], [5.803, 9.532, 7.059], [6.145, 2.661, 7.598], [0.892, 7.412, 6.279], [7.179, 6.339, 8.286], [7.198, 2.538, 14.407], [1.309, 3.723, 8.972], [6.872, 3.931, 13.612], [2.012, 0.276, 8.516], [4.918, 3.121, 5.283], [3.046, 4.694, 10.563], [10.025, 1.533, 5.439], [2.183, 0.888, 10.014], [9.217, 10.288, 11.74], [5.11, 5.551, 9.352], [3.613, 2.255, 5.793], [3.35, 7.341, 10.128], [3.918, 2.412, 14.518], [2.253, 9.96, 21.981], [9.259, 8.289, 23.111], [0.52, 5.852, 21.503], [9.785, 7.744, 17.248], [9.233, 2.948, 20.902], [3.63, 5.098, 18.37], [9.269, 4.863, 22.008], [8.314, 8.811, 16.176], [5.906, 7.53, 18.967], [7.51, 7.044, 23.239], [3.986, 3.47, 17.156], [7.528, 1.292, 20.587], [5.758, 1.897, 22.686], [9.632, 2.873, 18.897], [7.029, 7.735, 17.251], [3.26, 10.143, 14.286], [4.108, 5.852, 15.021], [4.647, 8.402, 15.941], [4.0, 0.562, 22.518], [7.502, 0.561, 22.53], [5.757, 8.298, 23.105], [4.186, 4.076, 20.16], [2.894, 10.088, 18.609], [9.175, 10.357, 14.935], [2.059, 2.687, 18.845], [4.012, 9.484, 23.821], [9.423, 2.367, 16.259], [9.26, 1.893, 22.701], [7.022, 0.422, 18.715], [0.757, 6.743, 16.198], [0.477, 4.368, 18.549], [4.02, 5.856, 21.501], [3.905, 1.564, 20.664], [2.259, 1.897, 22.683], [8.643, 9.722, 18.542], [2.248, 7.39, 21.304], [2.971, 9.271, 16.305], [5.77, 9.522, 19.019], [7.266, 0.376, 16.617], [1.153, 5.292, 14.742], [2.237, 2.955, 20.972], [5.77, 4.87, 21.998], [3.5, 0.799, 16.54], [0.499, 0.559, 22.528], [5.75, 7.389, 21.299], [4.01, 7.042, 23.242], [5.697, 2.002, 18.837], [0.505, 9.479, 23.83], [7.557, 6.7, 19.624], [3.755, 1.696, 18.28], [7.499, 9.482, 23.83], [2.043, 5.405, 19.546], [2.269, 4.867, 22.0], [0.51, 7.038, 23.248], [7.474, 3.916, 20.484], [7.525, 5.854, 21.501], [0.485, 3.913, 20.693], [1.257, 1.328, 13.424], [10.199, 6.008, 19.42], [5.759, 9.962, 21.969], [3.026, 4.24, 15.373], [0.501, 8.862, 19.637], [5.788, 6.748, 15.72], [9.326, 7.842, 19.234], [5.793, 2.909, 20.852], [2.256, 8.292, 23.11], [2.085, 5.208, 17.051], [2.079, 7.785, 17.49], [0.559, 1.429, 20.743], [9.263, 7.386, 21.303], [9.253, 9.956, 21.984], [2.344, 8.361, 19.411], [10.417, 9.457, 12.57], [1.502, 2.812, 15.762], [9.764, 7.878, 14.825], [5.6, 9.827, 13.542], [1.742, 8.08, 14.888], [4.704, 7.87, 12.345], [6.84, 5.278, 14.511], [8.193, 7.286, 12.782], [7.036, 8.168, 14.762], [8.255, 1.418, 15.421], [5.273, 6.036, 17.598], [10.072, 5.004, 16.756], [7.966, 4.137, 12.399], [0.315, 0.701, 18.381], [10.04, 3.319, 13.703], [10.534, 3.772, 15.381], [0.303, 9.359, 14.365], [2.646, 6.566, 12.942], [2.454, 1.112, 14.83], [1.155, 10.409, 15.805]]}, "run_times": ["melt and quench of 2 cells with the learned potential PET-MAD, 64 runs (164 atoms): 2,207 to 5,026 s each on 4 vCPUs (AMD EPYC, Intel Xeon).", "r²SCAN relaxation, 128 runs (164 atoms): 118 to 1,129 s each on 16 vCPUs (AMD EPYC, Intel Xeon).", "HSE06 single point, 4 runs (164 atoms): 443 to 894 s each on 16 vCPUs (AMD EPYC, Intel Xeon)."]}